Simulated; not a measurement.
{"formula": "Sc3Pt", "space_group": "Cmcm", "property": "relaxed structure and formation energy", "method": {"name": "r²SCAN", "program": "dft", "known_error": "On alloys and other crystals with few anions or none in our tests, it missed measured formation enthalpies by 0.05 eV per atom and volumes by 1.5% on average. Its competing phases and elements may have used any of our builds. Put on one zero, their energies agreed within 0.13 meV per atom in nine of ten, but about one magnetic run in fifty ended in another state."}, "notes": ["A learned potential took the relaxation's first steps, and DFT finished it. No distortion of lower symmetry was looked for, except any that an order of spins or orbitals brings, so the crystal may be unstable against one.", "The values with spin–orbit coupling rest on a further run, with no atom moved and the spins started along c. All the others leave it out.", "The hull is built from a list of measured and predicted phases of these elements, in the same method. Most of those were relaxed by a learned potential and then loosely by DFT, which in a few left the potential's cell as it was.", "In our tests the cohesive energies of 22 transition metals missed by 0.4 eV per atom on average, and a compound carries its elements' errors in proportion.", "The states at the Fermi level are averaged over about 0.1 eV.", "A label such as Sc1 counts that element's sites, in the structure's order.", "The formation energy is relative to hcp Sc (ferromagnetic in r²SCAN, unlike the real metal; the moments lower that metal by about 40 meV per Sc atom) and fcc Pt."], "caution": "Some of these results are doubtful; see the notes after them.", "structure": {"cell": {"a": 3.466, "b": 11.53, "c": 8.731}, "sites": [["Sc", "4c", 0, 0.0618, 0.25], ["Sc", "8f", 0, 0.3627, 0.061], ["Pt", "4c", 0, 0.7512, 0.25]], "relaxed_in": "r²SCAN", "before_relaxation": {"source": "a calculated one from the Alexandria database", "space_group": "Cmcm", "cell": {"a": 3.547, "b": 11.411, "c": 8.572}, "sites": [["Sc", "4c", 0, 0.0585, 0.25], ["Sc", "8f", 0, 0.3654, 0.0599], ["Pt", "4c", 0, 0.7502, 0.25]]}}, "values": {"formation_energy_eV_per_atom": -0.734, "energy_above_hull_meV_per_atom": 52, "cohesive_energy_eV_per_atom": 5.17, "band_gap_eV": 0.0, "states_at_fermi_level_per_eV_per_atom": 0.9, "unenhanced_sommerfeld_coefficient_mJ_per_K2_per_mol_of_atoms": 2.11, "density_g_per_cm3": 6.28, "volume_Å3_per_atom": 21.81, "magnetic_order": "ferromagnetic", "kind_of_order_is_decided_in_this_method": false, "net_moment_μB_per_formula_unit": 1.39, "formation_energy_with_spin_orbit_eV_per_atom": -0.732, "band_gap_with_spin_orbit_eV": 0.0, "states_at_fermi_level_with_spin_orbit_per_eV_per_atom": 0.91, "dimensions_of_bonding": 3, "is_polar": false, "nearest_neighbours_Å": {"Sc–Pt": 2.72}, "neighbours": {"Sc1": "2 Pt at 2.79 Å (77° apart) and 10 Sc (4 at 3.32, 4 at 3.34 and 2 at 3.47 Å)", "Sc2": "3 Pt (2 at 2.72 and 1 at 3.02 Å) and 10 Sc at 3.30 to 3.47 Å", "Pt": "8 Sc (4 at 2.72, 2 at 2.79 and 2 at 3.02 Å)"}, "shortest_distances_of_other_pairs_Å": {"Pt–Pt": 3.47}, "lowest_mixture_of_other_formulas": [{"formula": "Sc2Pt", "space_group": "Pnma", "share_of_atoms": 0.75, "formation_energy_eV_per_atom": -1.047, "structure_is_from": "the Materials Project"}, {"formula": "Sc", "share_of_atoms": 0.25}], "energy_above_that_mixture_meV_per_atom": 52}, "notes_on_the_results": {"notes": ["Another structure of this formula, one built by analogy with a form of Lu₃Pt, in space group Pnma, lies 29 meV per atom below the crystal. That structure has a formation energy of −0.763 eV per atom and 21.8 Å³ per atom, and is listed with 16 atoms in its primitive cell. On its own mesh of k-points, that structure's gap is zero in r²SCAN.", "The magnetic order is undecided, since the lowest states are too close to rank with confidence. DFT often gives a metal weak moments that the real one lacks, so this one's may not be real."]}, "run_times": {"relaxation_and_ground_state": ["The learned potential PET-MAD, first guess at the structure, which DFT may not use (8 atoms): 7 s on 4 vCPUs (Intel Xeon).", "r²SCAN single point, 8 runs: from 12 s (8 atoms, 180 k-points, light settings) to 59 s (8 atoms, 180 k-points, spin-polarised, light settings) on 4 vCPUs (Intel Xeon), summing to 4.9 min.", "r²SCAN single point, 13 runs (spin-polarised): from 11 s (8 atoms, 576 k-points) to 48 s (16 atoms, 300 k-points) on 16 vCPUs, summing to 6.5 min.", "r²SCAN relaxation, 3 runs (spin-polarised): from 13 s (8 atoms, 288 k-points, 6 steps) to 1.9 min (16 atoms, 225 k-points, 9 steps) on 16 vCPUs, summing to 3.1 min.", "r²SCAN single point with band energies (8 atoms, 600 k-points, bands at 242 k-points, spin-polarised): 22 s on 16 vCPUs (Intel Xeon).", "r²SCAN single point with density of states (8 atoms, 108 k-points, 864-point k-mesh for the density of states, spin-polarised): 11 s on 16 vCPUs (Intel Xeon).", "r²SCAN+SOC single point with density of states (8 atoms, 108 k-points, 864-point k-mesh for the density of states): 35 s on 16 vCPUs (Intel Xeon).", "Together these used 3.2 vCPU-hours."]}}